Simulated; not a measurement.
{"formula": "MnPdAsO6", "space_group": "C2/c", "property": "band gap", "method": {"name": "HSE06, without phonons or spin–orbit coupling", "program": "dft", "known_error": "In our tests on 44 magnetic insulators of 3d metals, HSE06 missed the measured gap, mostly an edge of absorption, by 0.7 eV on average, and was usually too wide."}, "notes": ["HSE06 can hold up moments and open a false gap in a compound that is really a metal, as many with one d electron or a mixed valence are.", "The remaining notes are on the crystal's structure and ground state.", "r²SCAN+U can choose the wrong magnetic order, or give one to a crystal that really has none.", "With a U, an order of the d orbitals can distort a crystal far more than it really does."], "values": {"band_gap_eV": 1.56, "gap_type": "direct", "valence_top_at": "Γ", "conduction_bottom_at": "Γ", "least_direct_gap_eV": 1.56, "sizes_of_the_largest_moments_within_atomic_spheres_μB": {"Mn": 3.42}}, "structure": {"cell": {"a": 4.851, "b": 8.623, "c": 8.713, "beta": 92.65}, "sites": [["Mn", "4a", 0, 0, 0], ["Pd", "4e", 0, 0.3437, 0.25], ["As", "4e", 0, 0.6777, 0.25], ["O", "8f", 0.1606, 0.4809, 0.871], ["O", "8f", 0.165, 0.1705, 0.8709], ["O", "8f", 0.2004, 0.179, 0.3646]], "relaxed_in": "r²SCAN+U (U = 1.7 eV on Mn)", "starting_structure": "a calculated one from the Alexandria database"}, "ground_state": {"method": "r²SCAN+U", "program": "dft", "energy_above_hull_meV_per_atom": 46, "band_gap_eV": 0.35, "magnetic_order": "ferromagnetic"}, "notes_on_the_results": {"notes": ["Both edges belong to the majority spin.", "The remaining notes are on the crystal's structure and ground state.", "The crystal's relaxation began in space group P-31c with 18 atoms in the primitive cell, and didn't keep that symmetry."]}, "run_times": {"this_property": ["HSE06 single point with band energies (18 atoms, 45 k-points, bands at 12 k-points, spin-polarised): 67 s on 16 vCPUs (AMD EPYC)."]}}